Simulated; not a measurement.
{"formula": "VCo2Ni8", "space_group": "C2/m", "property": "orbital make-up of the electronic states", "method": {"name": "r²SCAN, with Löwdin's projections of the states", "program": "our DFT code", "known_error": "In our tests on 61 crystals, our DFT code and VASP agreed within 0.05 eV on a centre and 1 point on a share nine times in ten, but another choice of orbitals often changes a share by 10 to 60% of itself, and typically moves a centre by 0.1 eV, or by 0.3 for an early metal's d and 0.7 for a metal's p."}, "notes": ["Our DFT code projects the states on free atoms' orbitals, made orthogonal by Löwdin's method, and our own script averages over energy, so counts and shares are approximate.", "A shell's centre is the mean energy of the middle 80% of its filled states, over all its element's atoms, and its marks are the means around their 10% and 90% points. Its count includes its share of the bonds, so a formally empty shell has one too.", "Energies are from the Fermi level, and states are counted down to −12 eV, or −17 for V 3d. A shell may have gaps between its marks, so its centre is a mean and needn't be a level. Weight in a distant band can pull a mark far out, and the centre too.", "Densities of states are of both spins, and are converged to about 5%, except beside narrow peaks and in dips. Those at the Fermi level are averaged over about 0.1 eV, so beside a steep edge they take in its tail.", "The rest of the states lies in shells that aren't named, such as most elements' outer s, or in no orbital, as between the atoms. Most metals' empty p shells aren't projected on, so their neighbours' counts and shares take in part of that weight.", "The remaining notes are on the crystal's structure and ground state.", "r²SCAN puts the magnetic metals Cr, Fe and Co too low in energy beside many of their compounds, so one that has been made can seem unstable, most of all where that element is among its competing phases.", "r²SCAN can give a metal moments that are too large, or that the real one lacks, and can choose the wrong order."], "structure": {"cell": {"a": 12.743, "b": 3.455, "c": 5.522, "beta": 104.47}, "sites": [["V", "2a", 0, 0, 0], ["Co", "4i", 0.2744, 0, 0.371], ["Ni", "4i", 0.0914, 0, 0.4502], ["Ni", "4i", 0.1836, 0, 0.9131], ["Ni", "4i", 0.3645, 0, 0.8191], ["Ni", "4i", 0.4532, 0, 0.2729]], "relaxed_in": "r²SCAN", "starting_structure": "a calculated one from the Alexandria database"}, "values": {"filled_shells": {"V 3d": {"electrons_per_atom": 3.9, "centre_eV": -2.74, "lower_mark_eV": -4.8, "upper_mark_eV": -0.5}, "Co 3d": {"electrons_per_atom": 7.7, "centre_eV": -2.96, "lower_mark_eV": -5.0, "upper_mark_eV": -0.8}, "Ni 3d": {"electrons_per_atom": 8.8, "centre_eV": -2.34, "lower_mark_eV": -4.3, "upper_mark_eV": -0.8}}, "states_at_the_fermi_level_per_eV_per_atom": 0.88, "mean_states_per_eV_per_atom_in_ranges_from_the_fermi_level": {"−1.5 to 0 eV": 1.55, "−0.3 to 0 eV": 0.95, "0 to 0.3 eV": 1.03, "0 to 1.5 eV": 0.95}, "shares_at_the_fermi_level_percent": {"Ni 3d": 61, "Co 3d": 19, "V 3d": 10, "the rest": 10}, "states_at_the_fermi_level_per_eV_per_atom_of_its_element": {"V 3d": 0.97, "Co 3d": 0.93, "Ni 3d": 0.74}}, "ground_state": {"method": "r²SCAN", "program": "our DFT code", "energy_above_hull_meV_per_atom": 38, "magnetic_order": "ferrimagnetic"}, "notes_on_the_results": {"notes": ["Within 1.5 eV of the Fermi level the density of states, per eV and atom and averaged over about 0.1 eV, is highest (2.43) at the lower end of that range. Within 1.5 eV of the Fermi level it is lowest (0.47) at the upper end of that range."]}, "run_times": {"this_property": ["Our DFT code, r²SCAN single point with density of states (11 atoms, 847 k-points, 4,800-point k-mesh for the density of states, spin-polarised): 6.0 min on 16 vCPUs (Intel Xeon)."]}}